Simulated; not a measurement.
{"formula": "PtS2Cl2", "space_group": "C2/m", "property": "one free layer's structure and bands, and the energy to peel it off the crystal", "method": {"name": "r²SCAN+rVV10, with HSE06 for the gap that is marked so", "program": "dft", "known_error": "In our tests its exfoliation energies lay within the wide scatter of measurements for three crystals and 35% under the one measurement for a fourth, the gaps of 11 monolayers were on average a fifth narrower than tunnelling spectra give on a substrate (which itself narrows them), and the ionisation energies of three dichalcogenides were within 0.15 eV of the usual values on a substrate, so that with the narrow gaps their affinities came out 0.4 to 0.6 eV too large, while wide-gap BN's ionisation energy was 1.5 eV too small. Those tests were all without HSE06."}, "notes": ["X lies along the layer's a, and Y along its b.", "The layer's other figures leave out spin–orbit coupling.", "The shortest contact between the crystal's layers is Cl–Cl.", "The layer was relaxed with about 14 Å of vacuum between its images, keeping its symmetry, and wasn't tested for distortions or unstable vibrations. Its cell is converged to about 0.3% by its stress, with any steps made between relaxations in fixed cells.", "The space group and the ground state are the bulk crystal's, as are the sizes of the errors in the later notes, though their warnings about the method hold for the layer too."], "caution": "Some of these results are doubtful; see the notes after them.", "values": {"exfoliation_energy_meV_per_Å2": 18.2, "exfoliation_energy_meV_per_atom": 57, "layer_band_gap_eV": 0.9, "layer_gap_is_direct": null, "layer_least_direct_gap_eV": 0.92, "layer_least_direct_gap_at": "Y", "layer_band_gap_hse06_eV": 1.42, "layer_band_gap_with_spin_orbit_eV": 0.93, "layer_ionisation_energy_eV": 7.07, "layer_electron_affinity_eV": 6.17, "layer_magnetic_order": "none", "layer_thickness_between_outermost_nuclei_Å": 4.41, "layer_strain_when_freed_percent": {"least": -0.2, "greatest": 0.1}, "layer_spacing_in_the_crystal_Å": 6.63, "shortest_contact_between_layers_Å": 3.4}, "structure": {"free_layer": {"layer_group_in_its_standard_setting": "p2/m11", "cell": {"a": 3.596, "b": 4.339, "gamma": 90.0}, "columns": ["element", "x", "y", "height_Å"], "atoms": [["Pt", 0.0, 0.0, 0.0], ["S", 0.5, 0.3255, -0.717], ["S", 0.5, 0.6745, 0.717], ["Cl", 0.0, 0.8288, -2.207], ["Cl", 0.0, 0.1712, 2.207]], "relaxed_in": "r²SCAN+rVV10"}, "bulk_crystal": {"cell": {"a": 13.406, "b": 3.593, "c": 4.347, "beta": 98.49}, "sites": [["Pt", "2a", 0, 0, 0], ["S", "4i", 0.4458, 0, 0.3007], ["Cl", "4i", 0.166, 0, 0.2509]], "relaxed_in": "r²SCAN+rVV10", "starting_structure": "a guess, made by putting other elements into another crystal's structure, and relaxing or resizing it with learned potentials"}}, "ground_state": {"method": "r²SCAN+rVV10", "program": "dft", "energy_above_hull_meV_per_atom": 0, "magnetic_order": "none"}, "notes_on_the_results": {"notes": ["The layer's gap comes out indirect, with its valence top at Y and its conduction bottom at X, but by under 0.1 eV, too little for the method to settle.", "In HSE06, by the DFT code, at the same positions and without spin–orbit coupling, the layer's gap is 1.42 eV, direct or nearly so. The crystal's gap in HSE06 is 1.44 eV.", "In the DFT code's r²SCAN+rVV10, the layer's gap is 0.93 eV with spin–orbit coupling and 0.90 eV without.", "The remaining notes are on the crystal's structure and ground state.", "In our tests on compounds of Rh, Ir, Pd, Pt or Au with oxygen or a halogen, so narrow a gap in r²SCAN+rVV10 was typically 45 to 65% narrower than HSE06's, which may itself be too wide."]}, "run_times": {"this_property": ["r²SCAN+rVV10 single point, 6 runs (5 atoms): from 5 s (42 k-points, cell with vacuum) to 13 s (378 k-points) on 4 vCPUs (AMD EPYC), summing to 50 s.", "r²SCAN+rVV10 relaxation in a fixed cell, 2 runs (5 atoms, 63 k-points, cell with vacuum): 6 s (5 steps) and 7 s (2 steps) on 16 vCPUs (AMD EPYC).", "r²SCAN+rVV10 relaxation in a fixed cell, 2 runs (5 atoms, 63 k-points, cell with vacuum, 5 steps): 10 to 15 s each on 4 vCPUs (AMD EPYC).", "r²SCAN+rVV10 single point with band energies, 2 runs (5 atoms, 42 k-points, bands at 138 k-points, cell with vacuum): 7 s each on 16 vCPUs (AMD EPYC).", "r²SCAN+rVV10 single point with band energies, 4 runs (5 atoms, 42 k-points, cell with vacuum): from 10 s (bands at 73 k-points) to 13 s (bands at 35 k-points) on 4 vCPUs (AMD EPYC), summing to 46 s.", "HSE06 single point with band energies, 2 runs (5 atoms): 15 s (162 k-points, bands at 7 k-points) and 18 s (60 k-points, bands at 2 k-points) on 16 vCPUs (AMD EPYC).", "r²SCAN+rVV10+SOC single point with band energies (5 atoms, 40 k-points, bands at 13 k-points, cell with vacuum): 7 s on 16 vCPUs (AMD EPYC).", "Together these used 26 vCPU-minutes."]}}